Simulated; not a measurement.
{"film": "amorphous InGaZnO₄ (cooled at 3 K/ps)", "defect": "an oxygen vacancy", "method": "Plane-wave PAW DFT in VASP 6.6.1, with the potentials In_d, Ga_d_GW, Zn, O and H, at 450 eV, in a periodic amorphous cell of about 72 metal atoms, made self-consistent at the one k-point (¼, ¼, ¼). Each run begins with a rough one in PBEsol, which in a charged cell gives a BRMIX warning, as it starts from neutral atoms. Every run is a single point at a structure that r²SCAN relaxed in our DFT code, in a cell that a learned potential had quenched. A defect's structure is a minimum from a search about one site. It needn't be the lowest there, nor its charge the stable one. The cell has one defect for about 100 O, and a uniform background cancels any charge. Its O are matched to the perfect film's by the least movement, which also names any vacant site, and a distance from the defect is from the nearest of that site and its H. The O K edge is the absorption of X-rays by one O's 1s electron, in the dipole approximation, as the mean of three polarisations. The cell is made self-consistent, without spin, with a whole 1s electron or half of one taken from that O and from the cell, in the meta-GGA r²SCAN or LAK. With that density held, the empty levels are found at four special k-points. A line's energy is its level, plus the cost in total energy of the whole hole in the same functional, plus one constant for each method, which puts crystalline ZnO's highest peak at 537.6 eV, the median of seven published spectra, which span 1.1 eV. Lines are Gaussians, 1 eV wide at half height, and there are no vibrations or excitations of a second electron. Everything is for 528 to 548 eV. The edge is where the cross-section first reaches 0.25 Mb, the mean energy is weighted by it, and a peak is a maximum that stands out by 3% of the highest. An initial-state shift is the depth of r²SCAN's 1s level with no hole, less the mean in the perfect cell. For that, the levels of the half of the atoms that lie furthest from the defect are aligned with the perfect cell's. The O is the hydroxyl's, or at a vacancy the one within 4 Å whose level the vacancy changes most, up or down. It's compared with the O at the same site of the perfect film. A film's spectrum would be the mean over all its O. In, Ga and Zn count as bonded to O within 2.65, 2.35 and 2.5 Å, and to H within 2.45, 2.2 and 2.25, and H to O within 1.3.", "film's_making": "The film is modelled by 8 cubic, periodic and stoichiometric cells of 168 atoms, with no surface and no hydrogen of their own. A learned potential cooled each from a melt, at 3 K/ps from 1,900 to 700 K, at no pressure. r²SCAN relaxed the cells to zero pressure, though a cube keeps a shear stress of about 1 GPa, and aged them: it put a vacancy (neutral, and +2) or a proton at each O, or a hydride beside each metal atom, relaxed, undid that and relaxed again, and kept any form that was over 0.04 eV lower with no O–O or metal–metal bond. A wider search can still find lower ones. A sputtered or ALD film isn't made so, and its structure may differ.", "known_errors": "At three sites in r²SCAN with a whole hole, a 3×3×3 mesh in place of the four k-points changed the cross-section by 1% on average, and moved the edge and peaks by at most 0.1 eV, though a faint peak can come or go. No larger cell was tried, and no second code has repeated a spectrum.", "lab_check": "Six measured peaks of crystalline β-Ga₂O₃, In₂O₃ and Mg(OH)₂ were compared with our nearest ones. On the scale that we had fixed beforehand, from the highest peaks of ZnO and MgO, r²SCAN's with a whole hole were 1.0 eV off on average, or 30% of the peaks' spacing, which misses our bar of 15%. That matched different peaks of MgO, so after seeing the spectra we set the scale here on ZnO alone. On it the miss is 0.5 eV (15%) with a whole hole in either functional, which is no fresh test. Half a hole does as well on the oxides, but gives no separate first peak in the hydroxide. The heights weren't checked, and we found no measured spectrum of a film like these or of a defect.", "series": "O K edges: oxygen vacancies in amorphous InGaZnO₄ (cooled at 3 K/ps)", "cell": {"name": "cell 1, site 140", "atoms_with_no_defect": "In24 Ga24 Zn24 O96", "side_Å": 12.86, "film's_density_g/cm³": 5.88}, "charge": "0", "metals_about_the_vacant_site_in_the_perfect_film": "GaZn2", "atoms_within_4_Å_of_the_defect_or_described_below,_by_their_numbers_in_this_cell,_xyz_in_Å": "the vacant site: 0.00 0.00 0.00; Ga 41: 0.72 -0.06 1.19; Zn 57: -0.68 -1.63 -0.04; Zn 60: -1.18 1.44 -0.08; O 84: 0.03 1.37 -1.89; O 151: -1.28 -1.46 -1.86; O 162: 0.95 1.76 1.85; O 74: -1.83 1.09 1.80; Ga 35: 1.93 1.05 -1.84; O 124: 2.62 -0.43 1.15; Ga 31: -0.94 0.09 -2.85; O 155: 0.62 -1.36 2.65; O 154: -2.15 -1.59 1.48; O 89: 2.44 -0.75 -1.73; O 163: -3.03 0.86 -0.59; Ga 29: -3.21 -0.06 1.07; O 159: 2.77 1.91 -0.49; O 144: 0.40 -3.39 0.30; O 78: -1.09 3.40 -0.23; Ga 38: 3.50 -1.23 -0.25; Zn 52: -1.21 -1.57 3.32; In 18: 3.08 1.60 1.74", "about_this_form": ["In r²SCAN this form's highest filled level lies 0.3 to 0.7 eV under the conduction edge. "], "O": "atom 74", "is": "the most changed O within 4 Å", "neighbours_(and_how_many_O_each_metal_has)": "Ga at 1.94 Å (5 O), Zn at 2.01 Å (4 O), In at 2.06 Å (4 O)", "from_the_defect_Å": 2.79, "in_the_perfect_film": "Ga at 1.90 Å (4 O), Ga at 2.03 Å (5 O), In at 2.11 Å (4 O)", "moved_from_there_Å": 0.46, "initial-state_shift_in_r²SCAN_eV": -0.53, "of_which_the_change_from_the_perfect_film_eV": -0.52, "absorption_in_the_perfect_film": {"cross-section_in_Mb_at_every_0.5_eV_from_528_eV": {"r²SCAN, whole hole": "0.00 0.00 0.00 0.00 0.01 0.04 0.10 0.16 0.26 0.40 0.53 0.60 0.72 0.92 0.92 0.83 0.83 0.91 1.06 1.14 0.99 0.79 0.69 0.70 0.66 0.55 0.46 0.38 0.32 0.27 0.25 0.26 0.25 0.25 0.27 0.30 0.31 0.30 0.30 0.33 0.36", "r²SCAN, half a hole": "0.00 0.00 0.00 0.00 0.03 0.07 0.14 0.21 0.30 0.40 0.44 0.50 0.72 0.88 0.85 0.80 0.78 0.91 1.22 1.45 1.27 0.98 0.98 1.04 0.95 0.80 0.63 0.50 0.40 0.35 0.35 0.33 0.31 0.32 0.35 0.35 0.34 0.33 0.35 0.38 0.39", "LAK, whole hole": "0.00 0.00 0.00 0.00 0.01 0.05 0.10 0.16 0.25 0.38 0.50 0.57 0.70 0.91 0.92 0.82 0.79 0.87 1.01 1.10 0.97 0.75 0.66 0.69 0.65 0.55 0.46 0.37 0.30 0.26 0.25 0.26 0.25 0.24 0.27 0.30 0.30 0.30 0.30 0.33 0.35"}, "peaks_in_eV_(and_Mb)": {"r²SCAN, whole hole": "534.7 (0.95), 537.4 (1.14)", "r²SCAN, half a hole": "534.5 (0.88), 537.5 (1.45), 539.4 (1.04)", "LAK, whole hole": "534.7 (0.95), 537.4 (1.10), 539.6 (0.69)"}, "edge_eV": {"r²SCAN, whole hole": 531.96, "r²SCAN, half a hole": 531.73, "LAK, whole hole": 531.99}, "mean_energy_eV": {"r²SCAN, whole hole": 538.33, "r²SCAN, half a hole": 538.65, "LAK, whole hole": 538.35}}, "absorption_with_the_defect": {"cross-section_in_Mb_at_every_0.5_eV_from_528_eV": {"r²SCAN, whole hole": "0.00 0.00 0.00 0.01 0.06 0.16 0.23 0.32 0.47 0.56 0.56 0.58 0.71 0.79 0.76 0.66 0.56 0.56 0.62 0.65 0.67 0.78 0.90 0.87 0.80 0.70 0.56 0.44 0.36 0.33 0.33 0.33 0.33 0.35 0.35 0.33 0.33 0.37 0.43 0.45 0.42", "r²SCAN, half a hole": "0.00 0.00 0.01 0.05 0.12 0.20 0.28 0.40 0.51 0.58 0.59 0.66 0.74 0.80 0.80 0.72 0.66 0.66 0.67 0.65 0.70 0.88 1.00 1.06 1.10 0.96 0.73 0.58 0.49 0.46 0.43 0.40 0.41 0.40 0.38 0.37 0.38 0.43 0.48 0.47 0.46", "LAK, whole hole": "0.00 0.00 0.00 0.02 0.08 0.17 0.23 0.32 0.46 0.53 0.53 0.59 0.73 0.79 0.72 0.61 0.54 0.56 0.61 0.63 0.64 0.75 0.86 0.83 0.77 0.68 0.54 0.42 0.35 0.32 0.33 0.32 0.33 0.35 0.34 0.33 0.33 0.37 0.43 0.44 0.41"}, "peaks_in_eV_(and_Mb)": {"r²SCAN, whole hole": "534.6 (0.79), 539.1 (0.91), 547.4 (0.45)", "r²SCAN, half a hole": "534.8 (0.81), 539.9 (1.10)", "LAK, whole hole": "534.4 (0.79), 539.1 (0.87), 547.3 (0.45)"}, "edge_eV": {"r²SCAN, whole hole": 531.11, "r²SCAN, half a hole": 530.79, "LAK, whole hole": 531.16}, "mean_energy_eV": {"r²SCAN, whole hole": 538.63, "r²SCAN, half a hole": 538.74, "LAK, whole hole": 538.63}}, "change_from_the_perfect_film_eV": {"edge": {"r²SCAN, whole hole": -0.85, "r²SCAN, half a hole": -0.94, "LAK, whole hole": -0.84}, "mean energy": {"r²SCAN, whole hole": 0.3, "r²SCAN, half a hole": 0.09, "LAK, whole hole": 0.28}}, "run_times": ["r²SCAN ground state, with core levels and field gradients, in VASP, 2 runs (167 to 168 atoms): 471 to 573 s each on 16 vCPUs (Intel Xeon).", "r²SCAN single point with a core hole, and its absorption at that density, in VASP, 2 runs (167 to 168 atoms): 1,865 to 2,691 s each on 16 vCPUs (AMD EPYC, Intel Xeon).", "r²SCAN single point with half a core hole, and its absorption at that density, in VASP, 2 runs (167 to 168 atoms): 1,816 to 2,675 s each on 16 vCPUs (Intel Xeon).", "LAK single point with a core hole, and its absorption at that density, in VASP, 2 runs (167 to 168 atoms): 1,593 to 2,016 s each on 16 vCPUs (AMD EPYC, Intel Xeon).", "LAK ground state, with core levels and field gradients, in VASP, 2 runs (167 to 168 atoms): 605 to 669 s each on 16 vCPUs (Intel Xeon)."]}